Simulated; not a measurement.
{"formula": "Tl3PbNi2F9", "space_group": "P-3m1", "property": "altermagnetism and spin splitting", "method": {"name": "r²SCAN+U (U = 2.4 eV on Ni)", "program": "dft", "known_error": "Its classing of a given order agreed with a second analysis for all 137 antiferromagnets in our tests, so it is as sure as the calculated order and structure."}, "notes": ["In the calculated order, spins are opposed in all of the Ni–Ni pairs at 4.15 Å and in none at 5.96 Å. The real crystal's pattern can be another.", "The values leave out spin–orbit coupling.", "The remaining notes are on the crystal's structure and ground state.", "In our tests on five chlorides and bromides, the gap in r²SCAN with a U was up to 1.5 eV too narrow. We have tested no fluoride, whose gap may be several eV too narrow.", "With spin–orbit coupling a gap in r²SCAN+U is usually too narrow, so it needn't be nearer the real one than the gap without.", "r²SCAN+U can choose the wrong magnetic order, or give one to a crystal that really has none."], "caution": "The crystal's structure or ground state is in some doubt; see the notes after the results.", "values": {"is_altermagnet": false, "largest_spin_moment_within_a_sphere_μB": 1.73}, "structure": {"cell": {"a": 5.964, "c": 7.774}, "sites": [["Tl", "1a", 0, 0, 0], ["Tl", "2d", "1/3", "2/3", 0.2915], ["Pb", "1b", 0, 0, 0.5], ["Ni", "2d", "1/3", "2/3", 0.851], ["F", "3e", 0.5, 0, 0], ["F", "6i", 0.1767, 0.8233, 0.7045]], "relaxed_in": "r²SCAN+U (U = 2.4 eV on Ni)", "starting_structure": "a calculated one from the Alexandria database"}, "ground_state": {"method": "r²SCAN+U", "program": "dft", "energy_above_hull_meV_per_atom": 27, "magnetic_order": "antiferromagnetic"}, "notes_on_the_results": {"notes": ["It isn't an altermagnet, since an inversion takes one spin's atoms to the other's, which makes the two spins' bands the same at every k-point. None of the orders that were searched is one.", "The remaining notes are on the crystal's structure and ground state.", "In rougher runs, whose k-points may differ, another magnetic order lies only 2.0 meV per Ni above the one that is given, and has a gap in r²SCAN+U that is about 0.3 eV narrower."]}}